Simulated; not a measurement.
{"formula": "Li2CaSiO4", "space_group": "I-42m", "property": "second-order optical susceptibility", "method": {"name": "r²SCAN perturbation theory to third order, for the electrons at low frequency with the ions held", "program": "The DFT code, with our own scripts for the figures over directions", "known_error": "In our tests on 17 crystals with gaps over 1.5 eV in r²SCAN, a main entry was typically 15% from the one measured with infrared light and at worst 3 times it, in NaNO₂, and small entries were far rougher."}, "notes": ["The response has local fields but no excitons, and keeps r²SCAN's own gap, which is about 6.2 eV on its k-mesh, though a mesh can miss the band edges.", "d is half of χ⁽²⁾, in Voigt's notation with x, y and z along a, b and c. Symmetry, and Kleinman's at low frequency, gives the entries that aren't listed, and all change sign in the inverted crystal.", "A powder's d is Kurtz and Perry's root mean square over orientations, which ignores phase matching. The largest d is a size, without its sign.", "Miller's ratio is the powder's d over the cube of the mean linear susceptibility.", "The remaining notes are on the crystal's structure and ground state.", "The gap in r²SCAN is typically 20 to 30% too narrow, by our tests."], "values": {"powder_d_pm_per_V": 0.37, "largest_d_with_pump_and_harmonic_polarised_alike_pm_per_V": 0.51, "light_polarised_for_that_d": "at θ = 55° from z and φ = 45° from x", "d_pm_per_V": {"d14": -0.44}, "refractive_indices_for_light_polarised": {"across c": 1.696, "along c": 1.717}, "miller_ratio_pm_per_V": 0.054}, "structure": {"cell": {"a": 5.029, "c": 6.459}, "sites": [["Li", "4d", 0, 0.5, 0.25], ["Ca", "2a", 0, 0, 0], ["Si", "2b", 0, 0, 0.5], ["O", "8i", 0.1905, 0.1905, 0.3571]], "relaxed_in": "r²SCAN", "starting_structure": "a measured one from the Crystallography Open Database"}, "ground_state": {"method": "r²SCAN", "program": "dft", "energy_above_hull_meV_per_atom": 0, "magnetic_order": "none"}, "run_times": {"this_property": ["r²SCAN DFPT Raman tensors and χ⁽²⁾ with their ground state (8 atoms, 4×4×4 k-mesh, further k-points of its own for the field's response): 9 s on 16 vCPUs (AMD EPYC)."]}}